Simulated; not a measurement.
{"formula": "La4PdZn", "space_group": "F-43m", "property": "relaxed structure and formation energy", "method": {"name": "r²SCAN", "program": "dft", "known_error": "On alloys and other crystals with few anions or none in our tests, it missed measured formation enthalpies by 0.05 eV per atom and volumes by 1.5% on average. Its competing phases and elements may have used any of our builds. Put on one zero, their energies agreed within 0.13 meV per atom in nine of ten, but about one magnetic run in fifty ended in another state."}, "notes": ["The hull is built from a list of measured and predicted phases of these elements, in the same method. Most of those were relaxed by a learned potential and then loosely by DFT, which in a few left the potential's cell as it was.", "In our tests the cohesive energies of 22 transition metals missed by 0.4 eV per atom on average, and a compound carries its elements' errors in proportion.", "The states at the Fermi level are averaged over about 0.1 eV.", "A label such as La1 counts that element's sites, in the structure's order.", "The formation energy is relative to double hcp La, fcc Pd (ferromagnetic in r²SCAN, unlike the real metal; the moments lower that metal by about 10 meV per Pd atom) and hcp Zn.", "Our list of phases has no other structure of this formula, so none was compared."], "values": {"formation_energy_eV_per_atom": -0.371, "energy_above_hull_meV_per_atom": 48, "cohesive_energy_eV_per_atom": 3.92, "band_gap_eV": 0.0, "states_at_fermi_level_per_eV_per_atom": 0.93, "unenhanced_sommerfeld_coefficient_mJ_per_K2_per_mol_of_atoms": 2.19, "density_g_per_cm3": 6.75, "volume_Å3_per_atom": 29.84, "magnetic_order": "none", "dimensions_of_bonding": 3, "is_polar": false, "nearest_neighbours_Å": {"La–Pd": 2.98, "Zn–Zn": 3.02, "La–Zn": 3.46}, "neighbours": {"La1": "3 Pd at 2.99 Å, 3 Zn at 3.46 Å and 6 La (3 at 3.65 and 3 at 3.68 Å)", "La2": "2 Zn at 3.51 Å, 10 La (2 at 3.65, 4 at 3.73 and 4 at 3.74 Å) and 2 Pd at 3.65 Å", "La3": "2 Pd at 2.98 Å (150° apart), 2 Zn at 3.56 Å and 10 La (2 at 3.68, 4 at 3.74 and 4 at 3.98 Å)", "Pd": "9 La (3 at 2.98, 3 at 2.99 and 3 at 3.65 Å)", "Zn": "3 Zn at 3.02 Å and 9 La (3 at 3.46, 3 at 3.51 and 3 at 3.56 Å) [icosahedron]"}, "lowest_mixture_of_other_formulas": [{"formula": "La7Pd2Zn", "space_group": "P4/mbm", "share_of_atoms": 0.833, "formation_energy_eV_per_atom": -0.437, "structure_is_by_analogy": true}, {"formula": "LaZn", "space_group": "Pm-3m", "share_of_atoms": 0.167, "formation_energy_eV_per_atom": -0.329, "structure_is_from": "the Materials Project"}], "energy_above_that_mixture_meV_per_atom": 48}, "structure": {"cell": {"a": 14.202}, "sites": [["La", "16e", 0.1036, 0.1036, 0.1036], ["La", "24f", 0.3144, 0, 0], ["La", "24g", 0.5519, 0.25, 0.25], ["Pd", "16e", 0.8934, 0.8934, 0.8934], ["Zn", "16e", 0.3253, 0.3253, 0.3253]], "relaxed_in": "r²SCAN", "before_relaxation": {"source": "a guess, made by putting other elements into a known structure and scaling its cell", "space_group": "F-43m", "cell": {"a": 14.207}, "sites": [["La", "16e", 0.1031, 0.1031, 0.1031], ["La", "24f", 0.3135, 0, 0], ["La", "24g", 0.5561, 0.25, 0.25], ["Pd", "16e", 0.8937, 0.8937, 0.8937], ["Zn", "16e", 0.3341, 0.3341, 0.3341]]}}, "notes_on_the_results": {"notes": ["DFT reaches this structure both by itself and after a learned potential has taken the relaxation's first steps. No distortion of lower symmetry was looked for, except any that an order of spins or orbitals brings, so the crystal may be unstable against one.", "Weak moments appear on a coarse mesh of k-points, but not on the finest."]}, "run_times": {"relaxation_and_ground_state": ["The learned potential PET-MAD, first guess at the structure, which DFT may not use (24 atoms): 17 s on 4 vCPUs (AMD EPYC).", "r²SCAN single point, 4 runs (24 atoms): from 38 s (16 k-points, spin-polarised) to 1.9 min (5×5×5 k-mesh) on 4 vCPUs (Intel Xeon), summing to 5.0 min.", "r²SCAN single point, 18 runs (spin-polarised): from 22 s to 4.4 min (both of those: 24 atoms, 4×4×4 k-mesh, light settings) on 16 vCPUs, summing to 32 min.", "r²SCAN relaxation, 3 runs (24 atoms): from 28 s (3×3×3 k-mesh, 5 steps) to 3.5 min (4×4×4 k-mesh, spin-polarised, 6 steps) on 16 vCPUs, summing to 5.2 min.", "r²SCAN single point with band energies (24 atoms, 4×4×4 k-mesh, bands at 32 k-points): 92 s on 16 vCPUs (Intel Xeon).", "Together these used 11 vCPU-hours."]}}